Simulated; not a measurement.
{"formula": "SrCaAgIn", "space_group": "F-43m", "property": "relaxed structure and formation energy", "method": {"name": "r²SCAN", "program": "dft", "known_error": "On alloys and other crystals with few anions or none in our tests, it missed measured formation enthalpies by 0.05 eV per atom and volumes by 1.5% on average. Its competing phases and elements may have used any of our builds. Put on one zero, their energies agreed within 0.13 meV per atom in nine of ten, but about one magnetic run in fifty ended in another state."}, "notes": ["A learned potential took the relaxation's first steps, and DFT finished it. No distortion of lower symmetry was looked for, except any that an order of spins or orbitals brings, so the crystal may be unstable against one.", "The hull is built from a list of measured and predicted phases of these elements, in the same method. Most of those were relaxed by a learned potential and then loosely by DFT, which in a few left the potential's cell as it was.", "In our tests the cohesive energies of 22 transition metals missed by 0.4 eV per atom on average, and a compound carries its elements' errors in proportion.", "The states at the Fermi level are averaged over about 0.1 eV.", "The formation energy is relative to fcc Sr (ferromagnetic in r²SCAN, unlike the real metal; the moments lower that metal by about 8 meV per Sr atom), fcc Ca, fcc Ag and tetragonal In.", "Our list of phases has no other structure of this formula, so none was compared."], "values": {"formation_energy_eV_per_atom": -0.372, "energy_above_hull_meV_per_atom": 65, "cohesive_energy_eV_per_atom": 2.66, "band_gap_eV": 0.0, "states_at_fermi_level_per_eV_per_atom": 0.69, "unenhanced_sommerfeld_coefficient_mJ_per_K2_per_mol_of_atoms": 1.64, "density_g_per_cm3": 4.96, "volume_Å3_per_atom": 29.31, "magnetic_order": "none", "dimensions_of_bonding": 3, "is_polar": false, "nearest_neighbours_Å": {"Ca–Ag": 3.36, "Sr–Ag": 3.36, "Sr–In": 3.36}, "neighbours": {"Sr": "4 Ag at 3.36 Å, 4 In at 3.36 Å and 6 Ca at 3.88 Å", "Ca": "4 Ag at 3.36 Å, 4 In at 3.36 Å and 6 Sr at 3.88 Å", "Ag": "4 Sr at 3.36 Å and 4 Ca at 3.36 Å", "In": "4 Sr at 3.36 Å and 4 Ca at 3.36 Å"}, "shortest_distances_of_other_pairs_Å": {"Ag–In": 3.88}, "lowest_mixture_of_other_formulas": [{"formula": "SrAg", "space_group": "Pnma", "share_of_atoms": 0.5, "formation_energy_eV_per_atom": -0.289, "structure_is_from": "the Materials Project"}, {"formula": "CaIn", "space_group": "I4/mmm", "share_of_atoms": 0.5, "formation_energy_eV_per_atom": -0.586, "structure_is_from": "the Materials Project"}], "energy_above_that_mixture_meV_per_atom": 65}, "structure": {"cell": {"a": 7.769}, "sites": [["Sr", "4a", 0, 0, 0], ["Ca", "4b", 0.5, 0.5, 0.5], ["Ag", "4c", 0.25, 0.25, 0.25], ["In", "4d", 0.75, 0.75, 0.75]], "relaxed_in": "r²SCAN", "before_relaxation": {"source": "a calculated one from the Alexandria database", "space_group": "F-43m", "cell": {"a": 7.805}, "sites": [["Sr", "4a", 0, 0, 0], ["Ca", "4b", 0.5, 0.5, 0.5], ["Ag", "4c", 0.25, 0.25, 0.25], ["In", "4d", 0.75, 0.75, 0.75]]}}, "notes_on_the_results": {"notes": ["No lower state came from starting with parallel or opposed spins. The first, coarse run had moments, which died in the relaxation."]}, "run_times": {"relaxation_and_ground_state": ["The learned potential PET-MAD, first guess at the structure, which DFT may not use (4 atoms): 15 s on 4 vCPUs (AMD EPYC).", "r²SCAN single point, 8 runs: from 4 s (4 atoms, 7×7×7 k-mesh, light settings) to 23 s (8 atoms, 256 k-points, spin-polarised, light settings) on 4 vCPUs (AMD EPYC), summing to 76 s.", "r²SCAN relaxation, 3 runs (4 atoms): from 9 s (7×7×7 k-mesh, spin-polarised, 2 steps) to 21 s (12×12×12 k-mesh, 4 steps) on 4 vCPUs (AMD EPYC), summing to 48 s.", "r²SCAN single point with band energies (4 atoms, 7×7×7 k-mesh, bands at 72 k-points): 21 s on 4 vCPUs (AMD EPYC).", "Together these used 11 vCPU-minutes."]}}